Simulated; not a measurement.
{"formula": "Y2Ni2Ag3", "space_group": "Cmmm", "property": "relaxed structure and formation energy", "method": {"name": "r²SCAN", "program": "dft", "known_error": "On alloys and other crystals with few anions or none in our tests, it missed measured formation enthalpies by 0.05 eV per atom and volumes by 1.5% on average. Its competing phases and elements may have used any of our builds. Put on one zero, their energies agreed within 0.13 meV per atom in nine of ten, but about one magnetic run in fifty ended in another state."}, "notes": ["A learned potential took the relaxation's first steps, and DFT finished it. No distortion of lower symmetry was looked for, except any that an order of spins or orbitals brings, so the crystal may be unstable against one.", "The hull is built from a list of measured and predicted phases of these elements, in the same method. Most of those were relaxed by a learned potential and then loosely by DFT, which in a few left the potential's cell as it was.", "In our tests the cohesive energies of 22 transition metals missed by 0.4 eV per atom on average, and a compound carries its elements' errors in proportion.", "The states at the Fermi level are averaged over about 0.1 eV.", "A label such as Ag1 counts that element's sites, in the structure's order.", "The formation energy is relative to hcp Y (ferromagnetic in r²SCAN, unlike the real metal; the moments lower that metal by about 40 meV per Y atom), ferromagnetic fcc Ni and fcc Ag.", "Our list of phases has no other structure of this formula, so none was compared."], "structure": {"cell": {"a": 3.77, "b": 19.295, "c": 3.631}, "sites": [["Y", "4i", 0, 0.164, 0], ["Ni", "4j", 0, 0.2864, 0.5], ["Ag", "2a", 0, 0, 0], ["Ag", "4j", 0, 0.4286, 0.5]], "relaxed_in": "r²SCAN", "before_relaxation": {"source": "a calculated one from the Alexandria database", "space_group": "Cmmm", "cell": {"a": 3.86, "b": 19.512, "c": 3.605}, "sites": [["Y", "4i", 0, 0.1644, 0], ["Ni", "4j", 0, 0.2861, 0.5], ["Ag", "2a", 0, 0, 0], ["Ag", "4j", 0, 0.428, 0.5]]}}, "values": {"formation_energy_eV_per_atom": -0.278, "energy_above_hull_meV_per_atom": 40, "cohesive_energy_eV_per_atom": 4.01, "band_gap_eV": 0.0, "states_at_fermi_level_per_eV_per_atom": 0.49, "unenhanced_sommerfeld_coefficient_mJ_per_K2_per_mol_of_atoms": 1.15, "density_g_per_cm3": 7.78, "volume_Å3_per_atom": 18.86, "magnetic_order": "none", "dimensions_of_bonding": 3, "is_polar": false, "nearest_neighbours_Å": {"Ni–Ni": 2.35, "Ni–Ag": 2.74, "Ag–Ag": 2.76, "Y–Ni": 2.79}, "neighbours": {"Y": "6 Ni (4 at 2.79 and 2 at 2.98 Å), 5 Ag (1 at 3.16 and 4 at 3.17 Å) and 2 Y at 3.63 Å", "Ni": "2 Ni at 2.35 Å (107° apart), 1 Ag at 2.74 Å and 6 Y (4 at 2.79 and 2 at 2.98 Å)", "Ag1": "8 Ag at 2.96 Å and 2 Y at 3.16 Å", "Ag2": "1 Ni at 2.74 Å, 5 Ag (1 at 2.76 and 4 at 2.96 Å) and 4 Y at 3.17 Å"}, "lowest_mixture_of_other_formulas": [{"formula": "YAg2", "space_group": "I4/mmm", "share_of_atoms": 0.575, "formation_energy_eV_per_atom": -0.315, "structure_is_from": "the Materials Project"}, {"formula": "Y2Ni7", "space_group": "R-3m", "share_of_atoms": 0.367, "formation_energy_eV_per_atom": -0.335, "structure_is_from": "the Materials Project"}, {"formula": "Y14Ag51", "space_group": "P-6", "share_of_atoms": 0.058, "formation_energy_eV_per_atom": -0.239, "structure_is_from": "the Materials Project"}], "energy_above_that_mixture_meV_per_atom": 40}, "notes_on_the_results": {"notes": ["No lower state came from starting with parallel or opposed spins."]}, "run_times": {"relaxation_and_ground_state": ["The learned potential PET-OMat, first guess at the structure, which DFT may not use (7 atoms): 11 s on 4 vCPUs (AMD EPYC).", "r²SCAN single point, 10 runs: from 9 s (7 atoms, 240 k-points, light settings) to 52 s (14 atoms, 120 k-points, spin-polarised, light settings) on 4 vCPUs (AMD EPYC), summing to 4.4 min.", "r²SCAN single point (14 atoms, 120 k-points, spin-polarised, light settings): 14 s on 16 vCPUs (AMD EPYC).", "r²SCAN relaxation, 2 runs (7 atoms): 10 s (288 k-points, 5 steps) and 15 s (720 k-points, 4 steps) on 16 vCPUs (AMD EPYC).", "r²SCAN single point with band energies (7 atoms, 336 k-points, bands at 288 k-points): 13 s on 16 vCPUs (AMD EPYC).", "Together these used 32 vCPU-minutes."]}}